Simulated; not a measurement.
{"formula": "SrNiSi3", "space_group": "I4mm", "property": "shifts of the vibrations at Γ with pressure", "method": {"name": "harmonic modes at Γ, from force constants by perturbation theory in r²SCAN, in cells with 2% less and more volume, with the shape and atoms relaxed", "program": "The DFT code, with our own scripts for the modes and their slopes", "known_error": "In our only test on a metal, Sb, the slope was nearly twice the measured one, while in 14 insulators without moments, half of 62 measured slopes, all under 10 cm⁻¹ per GPa, were met within 0.4."}, "notes": ["A Grüneisen parameter is −d ln ν/d ln V, and a slope is that times the frequency over the bulk modulus, both at zero pressure and 0 K.", "In our tests, two codes' Grüneisen parameters differed by up to 0.15 for lines above 170 cm⁻¹, and mostly by up to 0.4 for those from 90 to 150, and none under 90 was compared. For a line near 90 cm⁻¹ that pressure softens fast, they were −5.9 and −4.4.", "In our tests on 20 non-magnetic metals in r²SCAN, 1.5 times the k-points along each axis changed the highest line's Grüneisen parameter by 3% or less in 18, and by 10 and 14% in the other two.", "The k-points can move a metal's low modes far: in our tests a denser mesh raised one by half in one metal, and made a large imaginary one real in another."], "caution": "Some of these results are doubtful; see the notes after them.", "values": {"highest_mode_slope_cm-1_per_GPa": 5.4, "highest_mode_gruneisen_parameter": 1.46, "least_gruneisen_parameter_of_modes_from_50_cm-1": 1.0, "modes": [{"frequency_cm-1": 149, "symmetry": "E", "allowed_in": "Raman and infrared", "gruneisen_parameter": 1.0, "slope_cm-1_per_GPa": 1.6, "kinetic_energy_and_motion": "Ni 41%, Sr 38%, Si 21%"}, {"frequency_cm-1": 166, "symmetry": "A1", "allowed_in": "Raman and infrared", "gruneisen_parameter": 1.5, "slope_cm-1_per_GPa": 2.6, "kinetic_energy_and_motion": "Sr 57%, Ni 31%"}, {"frequency_cm-1": 186, "symmetry": "E", "allowed_in": "Raman and infrared", "gruneisen_parameter": 1.91, "slope_cm-1_per_GPa": 3.7, "kinetic_energy_and_motion": "Si 82%, Sr 16%"}, {"frequency_cm-1": 267, "symmetry": "E", "allowed_in": "Raman and infrared", "gruneisen_parameter": 1.81, "slope_cm-1_per_GPa": 5.0, "kinetic_energy_and_motion": "Si 92%"}, {"frequency_cm-1": 273, "symmetry": "B1", "allowed_in": "Raman", "gruneisen_parameter": 1.32, "slope_cm-1_per_GPa": 3.7, "kinetic_energy_and_motion": "Si 100%"}, {"frequency_cm-1": 276, "symmetry": "A1", "allowed_in": "Raman and infrared", "gruneisen_parameter": 2.48, "slope_cm-1_per_GPa": 7.1, "kinetic_energy_and_motion": "Si 56%, Ni 42%; stretches Ni–Si"}, {"frequency_cm-1": 310, "symmetry": "E", "allowed_in": "Raman and infrared", "gruneisen_parameter": 1.99, "slope_cm-1_per_GPa": 6.3, "kinetic_energy_and_motion": "Si 69%, Ni 31%; stretches Ni–Si"}, {"frequency_cm-1": 361, "symmetry": "A1", "allowed_in": "Raman and infrared", "gruneisen_parameter": 1.46, "slope_cm-1_per_GPa": 5.4, "kinetic_energy_and_motion": "Si 95%"}], "bulk_modulus_GPa": 97, "percent_change_of_axes_for_1_percent_of_volume": {"a": 0.35, "c": 0.29}}, "structure": {"cell": {"a": 4.175, "c": 9.765}, "sites": [["Sr", "2a", 0, 0, 0], ["Ni", "2a", 0, 0, 0.3543], ["Si", "2a", 0, 0, 0.5969], ["Si", "4b", 0, 0.5, 0.2492]], "relaxed_in": "r²SCAN", "starting_structure": "a calculated one from the Materials Project"}, "ground_state": {"method": "r²SCAN", "program": "dft", "energy_above_hull_meV_per_atom": 15, "magnetic_order": "none"}, "notes_on_the_results": {"notes": ["If it's really a metal, free electrons largely hide the infrared lines.", "A separate calculation of its harmonic spectrum, by frozen waves, found no imaginary mode at its own wavevectors."]}, "run_times": {"this_property": ["r²SCAN relaxation in a fixed cell, 3 runs (5 atoms, 1,125 k-points): from 19 s (3 steps) to 26 s (4 steps) on 4 vCPUs, summing to 65 s.", "r²SCAN relaxation in a fixed cell (5 atoms, 1,125 k-points, 3 steps): 16 s on 4 vCPUs (AMD EPYC).", "r²SCAN relaxation in a fixed cell (5 atoms, 1,125 k-points, 2 steps): 9 s on 16 vCPUs (AMD EPYC).", "r²SCAN DFPT Γ-point phonons with their ground state, 3 runs (5 atoms, 1,125 k-points): 1.9 to 4.0 min each on 16 vCPUs (AMD EPYC), summing to 8.6 min.", "Together these used 2.4 vCPU-hours."]}}